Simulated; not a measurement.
{"defect": "a vacancy of O", "passivant": "F", "place": "1.8 Å into the amorphous HfO₂ from interface 1, amorphous InGaZn₄O₇ under amorphous HfO₂", "stack": "amorphous HfO₂ on amorphous InGaZn₄O₇", "series": ["the passivants of one O vacancy (at O238, a vacancy of O) in a stack of amorphous HfO₂ on amorphous InGaZn₄O₇, by the passivant", "F at the O vacancy of amorphous HfO₂ in a stack of amorphous HfO₂ on amorphous InGaZn₄O₇, by its depth at interface 1, amorphous InGaZn₄O₇ under amorphous HfO₂"], "model": "The clean cell has 263 atoms and is 11.0 × 11.0 Å in the plane. It repeats 14 Å of amorphous InGaZn₄O₇ and 12 Å of amorphous HfO₂, with no vacuum. The periodic stack has 14 Å of amorphous InGaZn₄O₇ and 12 Å of amorphous HfO₂, with two abrupt interfaces and no hydrogen. Both glasses were melted and quenched together, with walls to keep their cations from mixing, on the learned potential NEP89, and then annealed on the learned potential PET-MAD, while a restraint kept the layers from polarising along the normal. This one was chosen from 10 that r²SCAN relaxed, by their energies, gaps, built-in fields and odd coordinations. r²SCAN aged it by keeping whichever of 560 local disturbances lowered it, and relaxed its atoms and its period at a fixed area. It is one model of many possible local structures.", "method": "Plane-wave PAW DFT in our DFT code, with waves that fade out about a cutoff of 510 eV and end at 561, the one k-point (¼, ¼, ¼) and 0.01 eV of Gaussian smearing. The meta-GGA r²SCAN and the screened hybrid HSE06 each relaxed all the atoms, at a fixed lattice. The learned potential PET-MAD, which knows no charge, relaxed 34 starts of the bare defect and 46 with the passivant, and proposed their forms. Rough neutral single points, and then the relaxed states' orbitals, suggested which charges could be stable with the Fermi level between about 0.0 and 4.1 eV on HSE06's scale below. No charge past ±4 was tried, nor past ±2 in a cell that differs from the clean one only by an O atom or an added H. r²SCAN relaxed the likeliest forms, and any that were built by rule, with the charge +2, +1 or 0 when bare and +1 or 0 with the passivant. In each charge that the bare defect or the passivated one held, it also relaxed any new form among the lowest two that another learned potential found from those forms and 32 or more distortions. For the bare and the passivated defect that search had two rounds, whose starts and forms are counted together, repeats included. The second had more and other distortions, and handed up to twice as many forms to r²SCAN. HSE06 relaxed the lowest of them, and further starts. Each charge's lowest state was then solved again with a free spin and a search for lower electronic states. A charge counts only if it stays at the defect, and its periodic images are removed by this study's own solution of Komsa and Pasquarello's model for layered dielectrics. The single points are only of the charges that HSE06 holds. So small a cell can't show a shallow level. A layer's band edges are calculated apart, in the same functional on a k-mesh, and lined up by the potential at its inner atoms. They are the bulk material's, and lack a thin layer's confinement, though a monolayer's are those of the lone sheet. A crystal's have r²SCAN's shift from spin–orbit coupling, which nothing else has, and a glass's lie in the tails of its bands. No energy has vibrations or temperature.", "known_errors": "Against 10 measured activation energies of H₂'s reaction with dangling bonds and of the H's loss, with zero-point terms, HSE06 was 0.35 eV off on average (16% of their size). That missed our marks, but beat predicting no change between like cases. The others' mean misses were: HISS 0.36 eV (17%), r²SCAN 0.39 eV (18%). At the Si and Ge of a channel, its barriers counted from H₂ in the gas were on average 0.33 eV too low (21%), and its energies to free an H atom 0.48 eV too high (18%). Some of the measured barriers count from H₂ dissolved in the oxide, which could move that first error by 0.1 eV (6%) either way. Those are all in Si, SiGe, SiC or SiO₂, and no other material's, passivant's or step's energy was checked. r²SCAN's anharmonic X–H stretches were on average 2.6% from 12 measured ones, some of them on free surfaces. That failed our check, as it did no better between like cases than predicting no change. Against 10 measured levels of dangling bonds at Si and SiC under SiO₂, HSE06 was 0.58 eV off on average (28% of the gap). That failed our check, as it did no better between like cases than predicting no change. On Si its +1/0 levels were on average 0.31 eV too low (28%), and its 0/−1 levels 0.13 eV too high (12%). On SiC those of a C adatom over a second-layer C, which may not be the measured centre, were 2.01 eV too high (62%). Against 46 measured levels of main-group defects in bulk crystals, placed in the middle of such stacks' channels, HSE06 gave a value for 43, and was 0.13 eV off on average (7% of the gap). That missed our marks, but beat predicting no change between like cases. Against 24 measured levels of transition metals placed likewise, HSE06 was 0.18 eV off on average (13% of the gap). That passed our check. Against 9 measured levels in insulators, which are less surely assigned, HSE06 gave a value for 7, and was 0.54 eV off on average (8% of the insulator's calculated gap), mostly too low. That missed our marks, but beat predicting no change between like cases. Against 36 measured valence offsets at insulators, HSE06 was 0.73 eV off on average (36% of their size), mostly too low. That missed our marks, but beat predicting no change between like cases. HSE06's isotropic hyperfine couplings were a median of 22% from 9 measured ones. That missed our marks, but beat predicting no change between like cases. A 4×4 k-mesh moved r²SCAN's formation energies of seven defects by up to 0.03 eV (about 1%) in a stack on Si that is 12 Å wide, and a Si vacancy's by 0.18 eV (about 5%) in one of 11 Å. The search for forms had one round unless the method says two, and it can miss a lower one, above all in a glass. After one round, a harder search put some charge over 0.1 eV lower in r²SCAN in 18 of 70 random defects, by 0.55 eV on average (19% of those formation energies) and up to 1.3. After two, a third round did so in 8 of 50 others, by 0.47 eV on average (23% of those formation energies) and up to 1.0. A state with fewer than two unpaired electrons had our DFT code's light search for lower electronic states, and its standard one lowered none of 180 such states. In 139 defects, VASP's r²SCAN levels on the same structures differed by 0.02 eV on average (0.8% of the first layer's HSE06 gap). In 73 cases drawn at random, a wider search from another seed found a passivated form over 0.1 eV lower in r²SCAN for 21, by up to 3.44 eV (74% of its binding energy). In 69 cases, VASP's r²SCAN binding energy on the same structures differed by 0.03 eV on average (0.5%).", "notes": ["The lone interstitial: In HSE06's charge −1 it brings the new bonds Zn59–O122, O139–Hf175, Hf158–F264, Hf159–F264 and Hf172–F264. Charge +1 is lower in part of the gap, with holes in a new bond between two of the stack's anions beside the F. At the valence edge only the ion is used, since such a glass can trap holes in that way by itself.", "Where a charge has rebonded, that goes into its binding and reaction energies too.", "In HSE06 the valence band of amorphous HfO₂ reaches into the gap of amorphous InGaZn₄O₇, to 0.24 eV, so a level or a Fermi level under that lies in that band.", "Bare: In HSE06's charge +2 every held start rebonded, so that the defect left the site at which it was made, or spread into the glass.", "Bare: No vacancy was annealed. An ionic glass can close up around an ionised one, so charge +2 may reach lower forms, which would raise its levels. In two bulk cells of amorphous IGZO, anneals gained 0.5 to 0.9 eV, though much of that may have been the glass's own ageing.", "Bare: None of the other charges that were tried gave HSE06 a deep level in that range. This cell can't show a shallow level.", "Bare: The defect may have further levels in its own layer's wider gap, since a charge whose orbital lies in the bands of amorphous InGaZn₄O₇ can't be kept on it here.", "With the passivant: Other charges were tried only in r²SCAN, which gave none that HSE06 took up. This cell can't show a shallow level.", "With the passivant: The defect may have further levels in its own layer's wider gap, since a charge whose orbital lies in the bands of amorphous InGaZn₄O₇ can't be kept on it here."], "conventions": "Edges, levels and orbitals count from each functional's own valence edge of amorphous InGaZn₄O₇, where that layer comes nearest to the bare defect, though a lone interstitial inside that layer counts from the edge at its own place. A built-in field makes that edge vary with depth, which moves any energy that changes the charge. A binding energy is what it takes to remove the passivant, and a reaction energy is negative where passivation gives energy off. An energy at an edge or at mid-gap has the Fermi level there in amorphous InGaZn₄O₇, and each defect in its lowest held charge. Atoms keep their numbers in the clean stack, added ones follow those, and z runs across the layers. Each near atom is at its periodic image nearest the defect, so a bond may cross the cell's edge. An IAO charge is an atom's charge in our DFT code's intrinsic atomic orbitals.", "band_edges_eV": {"HSE06": {"amorphous InGaZn₄O₇": {"valence": 0.0, "conduction": 2.47}, "amorphous HfO₂": {"valence": 0.24, "conduction": 5.8}}, "HISS": {"amorphous InGaZn₄O₇": {"valence": 0.0, "conduction": 3.4}, "amorphous HfO₂": {"valence": 0.28, "conduction": 6.64}}, "TASK": {"amorphous InGaZn₄O₇": {"valence": 0.0, "conduction": 2.25}, "amorphous HfO₂": {"valence": 0.06, "conduction": 5.38}}, "r²SCAN": {"amorphous InGaZn₄O₇": {"valence": 0.0, "conduction": 1.32}, "amorphous HfO₂": {"valence": 0.11, "conduction": 4.55}}}, "binding_energy_eV": {"against a free F atom": {"at the valence edge": {"HSE06": 1.48, "HISS": 1.06, "r²SCAN": 2.76}, "at mid-gap": {"HSE06": 2.72, "HISS": 2.76, "r²SCAN": 3.42}, "at the conduction edge": {"HSE06": 3.95, "HISS": 4.46, "r²SCAN": 4.08}}, "against interstitial F, as found at one place 4.1 Å into the amorphous HfO₂": {"at the valence edge, with that as the fluoride ion": {"HSE06": 0.04, "r²SCAN": 0.13}, "at mid-gap, with that as the fluoride ion": {"HSE06": 0.04, "r²SCAN": 0.13}, "at the conduction edge, with that as the fluoride ion": {"HSE06": 0.04, "r²SCAN": 0.13}, "at mid-gap, with that in its lowest charge, which in HSE06 is +1": {"HSE06": -0.48, "r²SCAN": 0.13}}}, "reaction_energy_at_mid-gap_eV": {"exchanging atoms with F₂ molecules": {"HSE06": -1.94, "HISS": -2.11, "r²SCAN": -2.57}, "from HF, giving off 1/2 H₂": {"HSE06": 0.96, "HISS": 0.93, "r²SCAN": 0.25}}, "effect on the gap of amorphous InGaZn₄O₇": {"bare, it has the charge +2 across the gap, as a fixed charge or an ionised donor; with the passivant, it has the charge +1 across the gap, as a fixed charge or an ionised donor": ["HSE06", "HISS", "r²SCAN"]}, "lowest_held_charges_as_the_Fermi_level_rises_through_that_gap": {"bare": {"HSE06": ["+2"], "HISS": ["+2"], "TASK": ["+2"], "r²SCAN": ["+2"]}, "passivated": {"HSE06": ["+1"], "HISS": ["+1"], "r²SCAN": ["+1"]}}, "charge_transition_levels_eV": {"bare": "No deep level was found.", "passivated": "No deep level was found."}, "agreement_of_the_functionals": {"spread_of_the_binding_energy_at_mid-gap": "0.70 eV, or 26% of HSE06's binding energy", "all_give_the_reaction_with_the_elements_one_sign": true, "all_give_one_effect_on_the_gap": true}, "bare_at_mid-gap_in_HSE06": [{"charge": "+2", "net_spin_moment_mu_B": 0, "atoms": [{"atom": "Hf168", "bonds_angstrom": {"O250": 2.012, "O77": 2.075, "O139": 2.111, "O254": 2.13, "O131": 2.14, "O218": 2.359, "O210": 2.528}, "iao_charge": 1.56, "iao_charge_in_the_clean_stack": 1.53}, {"atom": "Hf145", "bonds_angstrom": {"O71": 1.996, "O78": 2.011, "O236": 2.056, "O225": 2.152, "O131": 2.233, "O201": 2.304}, "iao_charge": 1.57, "iao_charge_in_the_clean_stack": 1.54}, {"atom": "Hf170", "bonds_angstrom": {"O250": 1.978, "O239": 2.018, "O262": 2.042, "O225": 2.097, "O234": 2.177, "O245": 2.32}, "iao_charge": 1.54, "iao_charge_in_the_clean_stack": 1.57}, {"atom": "Ga9", "bonds_angstrom": {"O92": 1.818, "O122": 1.84, "O91": 1.865, "O83": 1.878}, "bond_angles_degrees": [97.2, 100.8, 101.1, 110.1, 113.2, 128.3], "iao_charge": 0.98, "iao_charge_in_the_clean_stack": 0.96}, {"atom": "O241", "bonds_angstrom": {"Zn32": 2.008, "Hf167": 2.064, "Hf169": 2.208}, "bond_angles_degrees": [96.0, 117.1, 134.0], "iao_charge": -0.94, "iao_charge_in_the_clean_stack": -0.92}, {"atom": "Zn37", "bonds_angstrom": {"O117": 1.958, "O137": 1.991, "O220": 2.028, "O127": 2.082}, "bond_angles_degrees": [97.9, 102.9, 107.0, 108.5, 113.2, 125.0], "iao_charge": 1.49, "iao_charge_in_the_clean_stack": 1.5}, {"atom": "O210", "bonds_angstrom": {"Hf175": 2.01, "Hf182": 2.276, "Hf168": 2.528, "Hf158": 2.564}, "bond_angles_degrees": [78.1, 84.1, 94.8, 108.8, 113.3, 136.5], "iao_charge": -0.84, "iao_charge_in_the_clean_stack": -0.84}, {"atom": "O131", "bonds_angstrom": {"Ga6": 1.875, "Hf168": 2.14, "Hf145": 2.233, "Hf175": 2.743}, "bond_angles_degrees": [90.0, 97.9, 102.4, 118.4, 120.7, 123.3], "iao_charge": -0.82, "iao_charge_in_the_clean_stack": -0.83}], "distances_across_the_defect_angstrom": {"Hf145–Hf170": 3.57, "Hf168–Hf145": 3.8, "Hf168–Hf170": 3.94}, "new_bonds_angstrom": {"O77–Hf182": 2.79, "O131–Hf145": 2.23, "O131–Hf175": 2.74, "Hf158–O210": 2.56, "Hf168–O210": 2.53, "Hf172–O250": 2.76, "Hf181–O237": 2.52}, "broken_bonds_angstrom": {"Ga9–O241": 2.59, "Zn37–O210": 3.07, "O131–Hf162": 3.91, "Hf157–O250": 3.25, "Hf181–O251": 3.04}, "largest_move_of_a_host_atom_angstrom": {"within 5 Å": 1.42, "beyond": 0.45}, "included_correction_for_periodic_images_eV": 0.12}], "passivated_in_HSE06": [{"charge": "+1", "net_spin_moment_mu_B": 0, "atoms": [{"atom": "F264", "bonds_angstrom": {"Hf168": 2.17, "Hf145": 2.182, "Hf170": 2.369}, "bond_angles_degrees": [103.6, 105.7, 136.5], "iao_charge": -0.48}], "new_bonds_angstrom": {"Hf145–F264": 2.18, "Hf168–F264": 2.17, "Hf170–F264": 2.37}, "largest_move_of_a_host_atom_angstrom": {"within 5 Å": 0.29, "beyond": 0.34}, "included_correction_for_periodic_images_eV": 0.03, "near_atoms_angstrom": {"F264": [0.0, 0.0, 0.0], "Hf168": [0.52, -1.76, 1.15], "Hf145": [1.08, 1.62, -0.98], "Hf170": [-1.67, 1.12, 1.26], "O225": [-0.95, 2.12, -0.56], "O250": [-0.9, -0.67, 2.12], "O131": [1.11, -2.12, -0.91], "O201": [-0.03, 0.39, -2.58], "Ga6": [0.07, -1.46, -2.3], "O139": [1.99, -0.24, 1.86], "O71": [1.54, 2.27, 0.84], "O245": [-3.1, 0.08, -0.12], "Zn46": [-1.76, 1.37, -2.2], "O236": [2.72, 0.59, -1.59], "O254": [-0.71, -3.25, 0.28], "O262": [-0.51, 2.21, 2.56], "Hf172": [1.37, 1.41, 2.96]}}], "higher_forms_with_the_passivant": {"charge +1": {"r²SCAN": [{"eV_higher": 0.36, "net_spin_moment_mu_B": 0, "new_bonds_angstrom": {"Ga6–F264": 2.12, "Zn59–O122": 2.18, "O131–Hf145": 2.36, "O131–Hf175": 2.56, "Hf170–F264": 2.59, "Hf174–F264": 2.28}, "broken_bonds_angstrom": {"O131–Hf162": 3.94, "Hf181–O251": 2.95}}]}}, "charges_tried_and_not_held_with_the_passivant": {"r²SCAN": {"0": "an electron lay in the stack's own empty states, wholly or in part"}}, "run_times": ["r²SCAN relaxation in our DFT code, 35 runs (262 to 264 atoms): 108 to 1,215 s each on 16 vCPUs (AMD EPYC, Intel Xeon).", "search of the defect's forms with the learned potential PET-MAD, 6 runs (262 to 264 atoms): 335 to 1,190 s each on 16 vCPUs (AMD EPYC).", "r²SCAN single point with a search for lower states in our DFT code, 8 runs (262 to 264 atoms): 173 to 291 s each on 32 vCPUs (AMD EPYC, Intel Xeon).", "r²SCAN rough single points on the proposed forms in our DFT code, 10 runs (262 to 264 atoms): 45 to 342 s each on 16 vCPUs (AMD EPYC, Intel Xeon).", "relaxations with a learned potential, and not DFT, 10 runs (262 to 264 atoms): 8 to 22 s each on one shared H100.", "HSE06 relaxation in our DFT code, 7 runs (262 to 264 atoms): 26 to 56 s each on one H200.", "HSE06 single point with a search for lower states in our DFT code (263 atoms): 1,211 s on 32 vCPUs (AMD EPYC).", "HSE06 single point with a search for lower states in our DFT code (262 atoms): 63 s on one H100.", "HISS single point with a search for lower states in our DFT code (262 atoms): 86 s on one H100.", "HISS single point with a search for lower states in our DFT code (263 atoms): 1,617 s on 32 vCPUs (AMD EPYC).", "TASK single point with a search for lower states in our DFT code, 2 runs (262 to 263 atoms): 174 to 355 s each on 32 vCPUs (AMD EPYC).", "HSE06 single point with a search for lower states in our DFT code, 4 runs (263 to 264 atoms): 58 to 67 s each on one H200.", "HISS single point with a search for lower states in our DFT code (263 atoms): 99 s on one H200.", "HSE06 relaxation in our DFT code (264 atoms): 795 s on 32 vCPUs (AMD EPYC)."]}